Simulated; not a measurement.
{"formula": "VSF3", "space_group": "P2_1/c", "property": "electronic permittivity and Born charges", "method": {"name": "HSE06 perturbation theory, with the ions held, on the structure from r²SCAN+U (U = 1 eV on V), in its magnetic order", "program": "dft", "known_error": "In our tests of HSE06 on 15 magnetic insulators, beside four in which it gave no value or didn't finish, the electronic permittivity was typically 6% from the measured one, and no crystal's mean error was much over 10%, except in two compounds of Eu, whose values were 20 and 51% too high."}, "notes": ["The indices and the reflectance, at normal incidence, hold well below the gap and above the vibrations, and the polarisability is by Clausius and Mossotti's relation. A single permittivity is a mean over directions, and the single index and the reflectance follow from the mean electronic permittivity. The principal indices are listed lowest first, and the birefringence is their spread.", "Tensors have x along a and y in the plane of a and b, and a Born tensor is that of the atom at its site's listed position, with a row for each direction of the field. An element's sites are numbered in the structure's order.", "The structure's stability wasn't tested in HSE06.", "The remaining notes are on the crystal's structure and ground state.", "In our tests on five chlorides and bromides, the gap in r²SCAN with a U was up to 1.5 eV too narrow. We have tested no fluoride, whose gap may be several eV too narrow.", "r²SCAN+U can choose the wrong magnetic order, or give one to a crystal that really has none."], "caution": "Some of these results are doubtful; see the notes after them.", "values": {"electronic_permittivity": 3.31, "refractive_index": 1.82, "principal_refractive_indices": [1.684, 1.859, 1.904], "birefringence": 0.22, "reflectance_below_the_gap": 0.084, "electronic_polarisability_Å3_per_formula_unit": 7.67, "electronic_permittivity_tensor": [[3.42, 0, 0.14], [0, 3.62, 0], [0.14, 0, 2.87]], "born_charges_e": [{"site": "V", "mean": 3.37, "tensor": [[3.61, 0.04, 0.08], [-0.3, 3.48, -0.12], [-0.15, -0.39, 3.03]]}, {"site": "S", "mean": 0.53, "tensor": [[0.33, 0.41, -0.11], [0.49, 0.83, 0.35], [0, 0.24, 0.42]]}, {"site": "F1", "mean": -1.36, "tensor": [[-0.83, -0.64, -0.73], [-0.33, -1.52, -1.02], [-0.37, -1.06, -1.73]]}, {"site": "F2", "mean": -1.33, "tensor": [[-1.87, -0.12, 0.54], [0.19, -1.23, -0.53], [0.45, -0.28, -0.88]]}, {"site": "F3", "mean": -1.21, "tensor": [[-1.23, 0.3, 0.22], [1.2, -1.57, -0.03], [0.07, 0.18, -0.84]]}]}, "structure": {"cell": {"a": 6.024, "b": 5.173, "c": 9.86, "beta": 105.87}, "sites": [["V", "4e", 0.1365, 0.1208, 0.393], ["S", "4e", 0.4147, 0.077, 0.0576], ["F", "4e", 0.0645, 0.1033, 0.7629], ["F", "4e", 0.1306, 0.6713, 0.0269], ["F", "4e", 0.3846, -0.0065, 0.3477]], "relaxed_in": "r²SCAN+U (U = 1 eV on V)", "starting_structure": "a calculated one from the Open Quantum Materials Database"}, "ground_state": {"method": "r²SCAN+U", "program": "dft", "energy_above_hull_meV_per_atom": 275, "magnetic_order": "antiferromagnetic"}, "notes_on_the_results": {"notes": ["Where the gap without exact exchange is narrow or closed, as it is here, HSE06's electronic permittivity can be far off.", "The remaining notes are on the crystal's structure and ground state.", "The crystal's relaxation moved far from the starting structure."]}, "run_times": {"this_property": ["HSE06 single point (20 atoms, 36 k-points, spin-polarised): 15 min on 16 vCPUs (Intel Xeon).", "HSE06 DFPT permittivity and Born charges with their ground state (20 atoms, 36 k-points, further k-points of its own for the field's response, spin-polarised): 13 min on 32 vCPUs (Intel Xeon).", "Together these used 11 vCPU-hours."]}}